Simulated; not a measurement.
{"material": "amorphous Al₃₈Zr₃₆Hf₂₆ oxynitride with 27% N", "family": "amorphous high-κ oxides", "design": {"base": "Al", "second": "Hf", "second_percent": 26, "third": "Zr", "third_percent": 36, "fourth": null, "fourth_percent": 0, "nitrogen": 27}, "nominal_atomic_percent": {"Al": 14.65, "Hf": 10.02, "N": 16.59, "O": 44.87, "Zr": 13.87}, "method": "One cell of this glass, which learned potentials quenched from the melt and DFT then relaxed. One cell's values scatter about the glass's. Springs kept the hot anions from pairing. So fast a quench leaves more disorder than a real glass has, and the composition may really crystallise or unmix. VASP then calculated the cells in r²SCAN+rVV10 at one k-point, without spin. A cell counts as relaxed if no force is over 0.15 eV/Å. A learned potential proposes how the ions follow a strain or a field, and directions in which it slides are pinned. That can leave one cell's modulus a fifth too high. The moduli are Voigt's averages, an upper bound. Neighbours are counted within 1.32 times the cation's usual distance to its three nearest anions, and their means are over the cations. The mean bond length averages each kind of bond's median. The formation energy is from the elements' crystals and molecules, whose runs had their own cutoff and k-meshes, with no correction. The electrons' responses are plain r²SCAN's. The spectrum is of independent electrons on a finer mesh, with the empty bands raised by HSE06's shift. Tauc's line is fitted where α is 30,000 to 200,000 per cm, and no gap is given where it ends well below the cells' lowest transitions. The index is at 633 nm, from ε∞ in a finite field, with that spectrum's dispersion.", "check_against_measurements": {"summary": "Against measurements on dense films and bulk glasses of oxides and oxynitrides, this method's mean error, and its root-mean-square error in a change, were: density 1% low and 5% (45 cases); Young's modulus 18% low and 21% (29 cases); index 1% high and 3% (34 cases); dielectric constant κ 3% low and 37% (76 cases); Tauc gap 13% low and 23% (31 cases, and 1 with no value). Over amorphous materials of all sorts, they were 1% high and 2% for 50 bond lengths, and 1% high and 13% for 53 coordination numbers. No formation energy or thermal conductivity was compared.", "properties": {"density": {"bar": "met", "least_change_taken_as_resolved": "12%"}, "Young's modulus": {"bar": "missed, with an error in a change of 21% (23% among films), against a bar of 11% and 64% for predicting no change", "least_change_taken_as_resolved": "26%"}, "refractive index": {"bar": "missed, with an error in a change of 4.1% among films, against a bar of 3.5% and 19% for predicting no change", "least_change_taken_as_resolved": "7%"}, "dielectric constant κ": {"bar": "missed, with an error in a change of 37% (45% among films), against a bar of 15% and 90% for predicting no change", "least_change_taken_as_resolved": "57%"}, "Tauc gap": {"bar": "missed, with an error in a change of 23%, against a bar of 9% and 39% for predicting no change", "least_change_taken_as_resolved": "26%"}, "mean bond length": {"bar": "missed, with an error in a change of 2.7% among films, against a bar of 2% and 22% for predicting no change", "least_change_taken_as_resolved": "4%"}, "mean coordination number": {"bar": "missed, with an error in a change of 13% (15% among films), against a bar of 10% and 69% for predicting no change", "least_change_taken_as_resolved": "17%"}}}, "known_limit": "In the comparison with measurements, five of nine films with much La or Zr had a calculated κ of 1.6 to 1.8 times the measured one, though two of LaLuO₃ had a third too little. So a rise in κ that comes from adding either may not be real.", "atoms_in_the_cell": {"Al": 14, "Hf": 10, "N": 16, "O": 45, "Zr": 14}, "density_g_per_cm3": 6.266, "youngs_modulus_gpa": 168.352, "mean_coordination": 5.711, "mean_bond_length_angstrom": 2.074, "formation_energy_ev_per_atom": -2.947, "static_dielectric_constant": 20.405, "refractive_index": 2.221, "tauc_gap_ev": 3.901, "bulk_modulus_gpa": 147.137, "shear_modulus_gpa": 64.291, "electronic_dielectric_constant": 4.721, "hse06_gap_between_levels_at_gamma_ev": 3.742, "failures": [], "structure_from_the_learned_potential": {"cubic_cell_side_angstrom": 10.525, "positions_angstrom": {"Al": [[7.332, 9.534, 0.105], [1.89, 0.058, 1.022], [8.846, 0.834, 8.613], [4.861, 9.652, 1.475], [7.885, 9.426, 7.267], [10.405, 1.724, 3.757], [8.2, 1.608, 5.656], [8.517, 7.102, 1.25], [10.038, 7.231, 7.8], [5.462, 8.07, 6.07], [6.508, 3.28, 7.915], [2.197, 1.935, 5.454], [5.079, 7.622, 9.592], [10.396, 9.291, 9.995]], "Hf": [[1.368, 7.018, 4.736], [6.444, 2.199, 10.38], [5.769, 7.506, 3.171], [10.276, 9.401, 3.006], [9.62, 1.721, 1.076], [9.165, 4.284, 9.653], [3.335, 4.757, 6.927], [0.426, 4.901, 2.094], [4.213, 0.304, 9.443], [5.373, 0.815, 6.511]], "N": [[0.953, 8.97, 0.916], [2.605, 1.255, 10.3], [6.507, 9.291, 2.305], [9.637, 2.562, 5.191], [10.328, 5.644, 4.04], [3.343, 10.516, 2.246], [5.416, 1.798, 8.469], [6.56, 6.904, 5.087], [9.009, 0.622, 3.034], [8.938, 0.324, 6.828], [10.109, 8.614, 4.968], [1.13, 0.54, 4.597], [10.255, 0.669, 9.769], [0.492, 8.67, 8.335], [1.894, 3.759, 5.777], [5.238, 0.86, 0.706]], "O": [[5.551, 9.201, 10.293], [6.943, 6.45, 1.807], [4.566, 8.65, 4.653], [9.212, 6.088, 8.819], [5.742, 2.493, 2.683], [4.012, 10.001, 7.624], [2.709, 3.89, 1.661], [5.054, 3.643, 0.461], [6.771, 0.803, 4.839], [7.16, 4.476, 9.132], [10.375, 3.089, 2.594], [4.209, 6.365, 10.497], [2.77, 3.667, 8.671], [6.881, 2.673, 6.33], [6.805, 7.144, 9.674], [8.027, 2.342, 8.896], [2.087, 6.033, 2.926], [8.426, 7.778, 7.102], [7.973, 3.278, 0.888], [2.672, 6.288, 8.111], [2.897, 2.468, 3.673], [0.226, 6.414, 6.44], [7.73, 9.98, 8.928], [5.575, 4.803, 7.347], [5.066, 5.329, 3.26], [9.01, 7.797, 2.814], [7.793, 0.717, 0.655], [8.243, 5.188, 6.262], [1.551, 5.865, 0.415], [0.152, 3.253, 0.068], [3.248, 8.684, 9.841], [4.525, 3.867, 5.37], [9.41, 5.597, 0.945], [7.561, 4.278, 3.68], [0.675, 0.829, 1.998], [1.524, 1.24, 7.166], [10.32, 3.616, 8.067], [3.092, 6.123, 5.38], [3.746, 0.936, 5.453], [5.115, 7.459, 7.728], [1.715, 8.483, 3.305], [6.326, 9.535, 6.557], [8.849, 8.573, 0.264], [2.107, 8.745, 5.977], [4.209, 8.005, 1.995]], "Zr": [[6.376, 4.726, 5.185], [1.21, 2.164, 8.936], [2.979, 9.913, 4.185], [0.356, 10.09, 6.284], [3.211, 4.454, 3.887], [3.85, 2.077, 1.812], [6.974, 0.685, 2.838], [6.558, 4.411, 2.031], [10.314, 4.211, 6.004], [2.583, 8.253, 7.941], [8.882, 6.916, 4.878], [7.112, 6.216, 7.999], [2.381, 7.529, 1.233], [3.189, 4.723, 10.363]]}}, "structure_relaxed_by_dft": {"cubic_cell_side_angstrom": 10.513, "positions_angstrom": {"Al": [[7.304, 9.516, 0.142], [1.881, 0.063, 1.039], [8.824, 0.826, 8.618], [4.844, 9.653, 1.467], [7.869, 9.401, 7.282], [10.4, 1.712, 3.745], [8.194, 1.59, 5.645], [8.531, 7.089, 1.266], [10.029, 7.213, 7.795], [5.458, 8.056, 6.057], [6.522, 3.268, 7.899], [2.186, 1.924, 5.443], [5.059, 7.622, 9.575], [10.378, 9.277, 9.986]], "Hf": [[1.376, 7.019, 4.74], [6.421, 2.202, 10.358], [5.763, 7.49, 3.162], [10.283, 9.402, 3.011], [9.597, 1.721, 1.075], [9.15, 4.281, 9.646], [3.36, 4.731, 6.935], [0.444, 4.87, 2.079], [4.182, 0.295, 9.423], [5.362, 0.798, 6.508]], "N": [[0.946, 8.962, 0.922], [2.585, 1.259, 10.309], [6.509, 9.285, 2.254], [9.632, 2.544, 5.183], [10.337, 5.61, 4.059], [3.341, 0.003, 2.245], [5.412, 1.788, 8.447], [6.567, 6.891, 5.079], [8.985, 0.62, 3.037], [8.922, 0.315, 6.829], [10.114, 8.6, 4.974], [1.129, 0.521, 4.591], [10.242, 0.668, 9.768], [0.502, 8.664, 8.315], [1.913, 3.752, 5.76], [5.196, 0.869, 0.682]], "O": [[5.525, 9.198, 10.266], [6.95, 6.458, 1.804], [4.582, 8.652, 4.642], [9.193, 6.083, 8.812], [5.739, 2.506, 2.639], [4.013, 9.998, 7.586], [2.672, 3.92, 1.628], [5.028, 3.66, 0.443], [6.758, 0.782, 4.837], [7.15, 4.472, 9.116], [10.354, 3.077, 2.593], [4.202, 6.401, 0.026], [2.781, 3.633, 8.648], [6.888, 2.673, 6.306], [6.78, 7.139, 9.645], [8.022, 2.344, 8.877], [2.075, 6.033, 2.938], [8.429, 7.762, 7.086], [7.966, 3.288, 0.867], [2.706, 6.228, 8.194], [2.872, 2.477, 3.645], [0.241, 6.402, 6.439], [7.72, 9.957, 8.943], [5.572, 4.791, 7.336], [5.064, 5.345, 3.253], [9.041, 7.776, 2.819], [7.769, 0.732, 0.658], [8.239, 5.169, 6.262], [1.532, 5.885, 0.414], [0.154, 3.253, 0.078], [3.224, 8.689, 9.806], [4.529, 3.848, 5.359], [9.408, 5.583, 0.951], [7.559, 4.281, 3.643], [0.655, 0.809, 2.012], [1.514, 1.229, 7.165], [10.309, 3.614, 8.057], [3.09, 6.117, 5.412], [3.739, 0.957, 5.437], [5.072, 7.446, 7.706], [1.723, 8.478, 3.303], [6.324, 9.506, 6.555], [8.835, 8.559, 0.28], [2.118, 8.725, 5.971], [4.201, 8.017, 2.01]], "Zr": [[6.39, 4.692, 5.166], [1.201, 2.176, 8.931], [2.986, 9.909, 4.183], [0.351, 10.066, 6.305], [3.208, 4.455, 3.897], [3.809, 2.115, 1.774], [6.956, 0.692, 2.835], [6.542, 4.426, 1.991], [10.309, 4.197, 5.988], [2.592, 8.2, 7.926], [8.882, 6.901, 4.871], [7.101, 6.209, 7.981], [2.375, 7.526, 1.263], [3.172, 4.775, 10.311]]}}, "run_times": ["melt and quench on the learned potential PET-MAD-S 1.6 (with VASP's single points, to correct its pressure), 6 runs (99 to 101 atoms): 7,672 to 8,318 s each on 4 vCPUs (AMD EPYC).", "r²SCAN+rVV10 relaxation in VASP, 6 runs (99 to 101 atoms): 303 to 1,517 s each on 16 vCPUs (AMD EPYC, Intel Xeon).", "r²SCAN response to a field in VASP, 4 runs (99 to 101 atoms): 840 to 1,816 s each on 16 vCPUs (AMD EPYC, Intel Xeon).", "r²SCAN+rVV10 force constants in VASP, 4 runs (99 to 101 atoms): 629 to 792 s each on 16 vCPUs (AMD EPYC).", "r²SCAN+rVV10 elastic constants in VASP, 6 runs (99 to 101 atoms): 721 to 1,749 s each on 16 vCPUs (AMD EPYC).", "HSE06 levels in VASP, 4 runs (99 to 101 atoms): 220 to 236 s each on 16 vCPUs (AMD EPYC).", "r²SCAN optical spectrum in VASP, 4 runs (99 to 101 atoms): 484 to 923 s each on 16 vCPUs (AMD EPYC, Intel Xeon)."]}